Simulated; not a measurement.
{"series": "Wet etching by H₂O₂, as an oxidant, with 3 further water molecules: Ge–SiH₃, with SiH₃ or OSiH₃ on the centre", "what_changes": "the number of OSiH₃ groups on the centre", "about": "These values are gathered from the members' own records, and the series may have further members that aren't given here. A pair of members is compared in the methods that have both. The methods disagree on it if two put it in opposite orders, each by more than any stated margin, and it's otherwise too close to tell if one is within that margin. Signs are counted likewise. A percentage is null where the mean size is within the margin. Agreement between methods doesn't show that they're right.", "quantities": [{"quantity": "the free-energy barrier at 25 °C, in kJ/mol, as the largest rise from the separate reactants, their complex or an intermediate", "methods_and_checks": ["Each cluster is a free molecule, whose name gives the bond that breaks after a dash, or as atoms 1 and 2 of its SMILES, and one step's rate isn't a film's etch rate. The functionals' values are def2-TZVPD single points by PySCF 2.15.1, in SMD water unless another continuum is named, on B3LYP-D4's structures, which a learned potential proposed, and with B3LYP-D4's vibrations. Any CCSD(T) is Psi4 1.11's DLPNO, with MP2's correction to the basis limit and ωB97M-V's solvation. The separate reactants are the cluster alone, and the etchant with its waters, each at 1 mol/L but for water, which is pure. Every method's barrier is along the path whose top is the lowest found by ωB97M-V, though it may start from a minimum beside that path, and every method's highest free energy is on that same path, which needn't be the lowest by the other methods. These calculations missed their check against measurements. ωB97M-V's barriers are 13 kJ/mol (17%) off on average for molecules in water, and order 49 of 53 clearly different pairs rightly, but its differences are about as far off as the measured ones are large. Against films' etch rates it's 27 kJ/mol (30%) off for Si, Ge and their compounds, and 44 (54%) too low for metals' oxides. It orders only 24 of 35 clear pairs of films rightly, and wrongly makes nitride faster than silica in dilute HF, and Ge slower than Si in H₂O₂.", "In our oxidations by peroxides, ωB97M-V is on average 14 kJ/mol (about 12% of the barrier) above CCSD(T) at 100 highest saddles whose O–O is over 1.7 Å, by up to 49, but on average level with it at 292 shorter ones. So a barrier with a long O–O is probably too high, and its choice between two mechanisms with unlike O–O lengths is unreliable.", "The products' complex is the lowest oxidised form that was found, which may lie further steps beyond the last saddle."], "members": [{"member": "Ge(SiH₃)₃–SiH₃", "note": "Oxidation in one step.", "ωB97M-V": 122.3, "PBE0-D3(BJ)": 112.6, "r²SCAN-D4": 94.2, "LC-ωPBE-D3(BJ)": 141.0, "ωB97M-V in C-PCM": 136.7}, {"member": "Ge(OSiH₃)(SiH₃)₂–SiH₃", "note": "Oxidation in several steps.", "ωB97M-V": 97.0, "PBE0-D3(BJ)": 95.8, "r²SCAN-D4": 82.3, "LC-ωPBE-D3(BJ)": 123.8, "ωB97M-V in C-PCM": 102.7}, {"member": "Ge(OSiH₃)₂(SiH₃)–SiH₃", "note": "Oxidation in several steps.", "ωB97M-V": 84.9, "PBE0-D3(BJ)": 88.1, "r²SCAN-D4": 73.8, "LC-ωPBE-D3(BJ)": 114.1, "ωB97M-V in C-PCM": 89.4}, {"member": "Ge(OSiH₃)₃–SiH₃", "note": "Oxidation in several steps.", "ωB97M-V": 78.7, "PBE0-D3(BJ)": 74.4, "r²SCAN-D4": 63.2, "LC-ωPBE-D3(BJ)": 98.6, "ωB97M-V in C-PCM": 87.5}], "agreement": {"margin": 4.0, "all methods": {"on_each_member's_sign": {"agree": 4, "disagree": 0}, "on_each_pair's_order": {"agree": 5, "disagree": 0, "too_close_to_tell": 1}}, "PBE0-D3(BJ) against ωB97M-V": {"on_each_member's_sign": {"agree": 4, "disagree": 0}, "on_each_pair's_order": {"agree": 6, "disagree": 0}, "mean_difference": -3.0, "mean_absolute_difference_as_percent_of_the_mean_size": 4.8, "mean_absolute_difference_in_changes_between_members_as_percent_of_their_mean_size": 29.3}, "r²SCAN-D4 against ωB97M-V": {"on_each_member's_sign": {"agree": 4, "disagree": 0}, "on_each_pair's_order": {"agree": 6, "disagree": 0}, "mean_difference": -17.4, "mean_absolute_difference_as_percent_of_the_mean_size": 18.1, "mean_absolute_difference_in_changes_between_members_as_percent_of_their_mean_size": 36.2}, "LC-ωPBE-D3(BJ) against ωB97M-V": {"on_each_member's_sign": {"agree": 4, "disagree": 0}, "on_each_pair's_order": {"agree": 6, "disagree": 0}, "mean_difference": 23.6, "mean_absolute_difference_as_percent_of_the_mean_size": 24.7, "mean_absolute_difference_in_changes_between_members_as_percent_of_their_mean_size": 26.9}, "ωB97M-V in C-PCM against ωB97M-V": {"on_each_member's_sign": {"agree": 4, "disagree": 0}, "on_each_pair's_order": {"agree": 5, "disagree": 0, "too_close_to_tell": 1}, "mean_difference": 8.35, "mean_absolute_difference_as_percent_of_the_mean_size": 8.7, "mean_absolute_difference_in_changes_between_members_as_percent_of_their_mean_size": 23.0}}}, {"quantity": "the path's highest free energy above the separate reactants at 25 °C, in kJ/mol", "methods_and_checks": ["Each cluster is a free molecule, whose name gives the bond that breaks after a dash, or as atoms 1 and 2 of its SMILES, and one step's rate isn't a film's etch rate. The functionals' values are def2-TZVPD single points by PySCF 2.15.1, in SMD water unless another continuum is named, on B3LYP-D4's structures, which a learned potential proposed, and with B3LYP-D4's vibrations. Any CCSD(T) is Psi4 1.11's DLPNO, with MP2's correction to the basis limit and ωB97M-V's solvation. The separate reactants are the cluster alone, and the etchant with its waters, each at 1 mol/L but for water, which is pure. Every method's barrier is along the path whose top is the lowest found by ωB97M-V, though it may start from a minimum beside that path, and every method's highest free energy is on that same path, which needn't be the lowest by the other methods. These calculations missed their check against measurements. ωB97M-V's barriers are 13 kJ/mol (17%) off on average for molecules in water, and order 49 of 53 clearly different pairs rightly, but its differences are about as far off as the measured ones are large. Against films' etch rates it's 27 kJ/mol (30%) off for Si, Ge and their compounds, and 44 (54%) too low for metals' oxides. It orders only 24 of 35 clear pairs of films rightly, and wrongly makes nitride faster than silica in dilute HF, and Ge slower than Si in H₂O₂.", "In our oxidations by peroxides, ωB97M-V is on average 14 kJ/mol (about 12% of the barrier) above CCSD(T) at 100 highest saddles whose O–O is over 1.7 Å, by up to 49, but on average level with it at 292 shorter ones. So a barrier with a long O–O is probably too high, and its choice between two mechanisms with unlike O–O lengths is unreliable.", "The products' complex is the lowest oxidised form that was found, which may lie further steps beyond the last saddle."], "members": [{"member": "Ge(SiH₃)₃–SiH₃", "ωB97M-V": 122.3, "PBE0-D3(BJ)": 112.6, "r²SCAN-D4": 94.2, "LC-ωPBE-D3(BJ)": 141.0, "ωB97M-V in C-PCM": 136.7}, {"member": "Ge(OSiH₃)(SiH₃)₂–SiH₃", "ωB97M-V": 97.0, "PBE0-D3(BJ)": 95.8, "r²SCAN-D4": 82.3, "LC-ωPBE-D3(BJ)": 123.8, "ωB97M-V in C-PCM": 102.7}, {"member": "Ge(OSiH₃)₂(SiH₃)–SiH₃", "ωB97M-V": 84.9, "PBE0-D3(BJ)": 88.1, "r²SCAN-D4": 73.8, "LC-ωPBE-D3(BJ)": 114.1, "ωB97M-V in C-PCM": 89.4}, {"member": "Ge(OSiH₃)₃–SiH₃", "ωB97M-V": 78.7, "PBE0-D3(BJ)": 74.4, "r²SCAN-D4": 63.2, "LC-ωPBE-D3(BJ)": 98.6, "ωB97M-V in C-PCM": 87.5}], "agreement": {"margin": 4.0, "all methods": {"on_each_member's_sign": {"agree": 4, "disagree": 0}, "on_each_pair's_order": {"agree": 5, "disagree": 0, "too_close_to_tell": 1}}, "PBE0-D3(BJ) against ωB97M-V": {"on_each_member's_sign": {"agree": 4, "disagree": 0}, "on_each_pair's_order": {"agree": 6, "disagree": 0}, "mean_difference": -3.0, "mean_absolute_difference_as_percent_of_the_mean_size": 4.8, "mean_absolute_difference_in_changes_between_members_as_percent_of_their_mean_size": 29.3}, "r²SCAN-D4 against ωB97M-V": {"on_each_member's_sign": {"agree": 4, "disagree": 0}, "on_each_pair's_order": {"agree": 6, "disagree": 0}, "mean_difference": -17.4, "mean_absolute_difference_as_percent_of_the_mean_size": 18.1, "mean_absolute_difference_in_changes_between_members_as_percent_of_their_mean_size": 36.2}, "LC-ωPBE-D3(BJ) against ωB97M-V": {"on_each_member's_sign": {"agree": 4, "disagree": 0}, "on_each_pair's_order": {"agree": 6, "disagree": 0}, "mean_difference": 23.6, "mean_absolute_difference_as_percent_of_the_mean_size": 24.7, "mean_absolute_difference_in_changes_between_members_as_percent_of_their_mean_size": 26.9}, "ωB97M-V in C-PCM against ωB97M-V": {"on_each_member's_sign": {"agree": 4, "disagree": 0}, "on_each_pair's_order": {"agree": 5, "disagree": 0, "too_close_to_tell": 1}, "mean_difference": 8.35, "mean_absolute_difference_as_percent_of_the_mean_size": 8.7, "mean_absolute_difference_in_changes_between_members_as_percent_of_their_mean_size": 23.0}}}, {"quantity": "the free energy of the whole reaction with the neutral reagent, between separate molecules with no explicit water at 25 °C, in kJ/mol", "methods_and_checks": ["Each cluster is a free molecule, whose name gives the bond that breaks after a dash, or as atoms 1 and 2 of its SMILES, and one step's rate isn't a film's etch rate. The functionals' values are def2-TZVPD single points by PySCF 2.15.1, in SMD water unless another continuum is named, on B3LYP-D4's structures, which a learned potential proposed, and with B3LYP-D4's vibrations. Any CCSD(T) is Psi4 1.11's DLPNO, with MP2's correction to the basis limit and ωB97M-V's solvation. The separate reactants are the cluster alone, and the etchant with its waters, each at 1 mol/L but for water, which is pure.", "Against eight measured equilibria, ωB97M-V's net reactions are 28 kJ/mol (109%) too favourable for the four in which HF replaces a borate's OH, and 6 (47%) off on average for the rest."], "members": [{"member": "Ge(SiH₃)₃–SiH₃", "ωB97M-V": -399.5, "PBE0-D3(BJ)": -378.0, "r²SCAN-D4": -389.4, "LC-ωPBE-D3(BJ)": -391.3, "CCSD(T)": -404.0, "ωB97M-V in C-PCM": -398.9}, {"member": "Ge(OSiH₃)(SiH₃)₂–SiH₃", "ωB97M-V": -439.0, "PBE0-D3(BJ)": -415.9, "r²SCAN-D4": -428.9, "LC-ωPBE-D3(BJ)": -431.2, "CCSD(T)": -445.0, "ωB97M-V in C-PCM": -438.9}, {"member": "Ge(OSiH₃)₂(SiH₃)–SiH₃", "ωB97M-V": -456.5, "PBE0-D3(BJ)": -434.2, "r²SCAN-D4": -447.4, "LC-ωPBE-D3(BJ)": -450.6, "CCSD(T)": -465.0, "ωB97M-V in C-PCM": -457.9}, {"member": "Ge(OSiH₃)₃–SiH₃", "ωB97M-V": -431.9, "PBE0-D3(BJ)": -413.7, "r²SCAN-D4": -426.0, "LC-ωPBE-D3(BJ)": -429.0, "CCSD(T)": -442.5, "ωB97M-V in C-PCM": -435.2}], "agreement": {"margin": 4.0, "all methods": {"on_each_member's_sign": {"agree": 4, "disagree": 0}, "on_each_pair's_order": {"agree": 5, "disagree": 0, "too_close_to_tell": 1}}, "PBE0-D3(BJ) against ωB97M-V": {"on_each_member's_sign": {"agree": 4, "disagree": 0}, "on_each_pair's_order": {"agree": 5, "disagree": 0, "too_close_to_tell": 1}, "mean_difference": 21.3, "mean_absolute_difference_as_percent_of_the_mean_size": 4.9, "mean_absolute_difference_in_changes_between_members_as_percent_of_their_mean_size": 8.7}, "r²SCAN-D4 against ωB97M-V": {"on_each_member's_sign": {"agree": 4, "disagree": 0}, "on_each_pair's_order": {"agree": 5, "disagree": 0, "too_close_to_tell": 1}, "mean_difference": 8.8, "mean_absolute_difference_as_percent_of_the_mean_size": 2.0, "mean_absolute_difference_in_changes_between_members_as_percent_of_their_mean_size": 7.6}, "LC-ωPBE-D3(BJ) against ωB97M-V": {"on_each_member's_sign": {"agree": 4, "disagree": 0}, "on_each_pair's_order": {"agree": 5, "disagree": 0, "too_close_to_tell": 1}, "mean_difference": 6.2, "mean_absolute_difference_as_percent_of_the_mean_size": 1.4, "mean_absolute_difference_in_changes_between_members_as_percent_of_their_mean_size": 10.0}, "CCSD(T) against ωB97M-V": {"on_each_member's_sign": {"agree": 4, "disagree": 0}, "on_each_pair's_order": {"agree": 5, "disagree": 0, "too_close_to_tell": 1}, "mean_difference": -7.4, "mean_absolute_difference_as_percent_of_the_mean_size": 1.7, "mean_absolute_difference_in_changes_between_members_as_percent_of_their_mean_size": 11.7}, "ωB97M-V in C-PCM against ωB97M-V": {"on_each_member's_sign": {"agree": 4, "disagree": 0}, "on_each_pair's_order": {"agree": 5, "disagree": 0, "too_close_to_tell": 1}, "mean_difference": -1.0, "mean_absolute_difference_as_percent_of_the_mean_size": 0.3, "mean_absolute_difference_in_changes_between_members_as_percent_of_their_mean_size": 7.4}}}]}